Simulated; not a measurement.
{"formula": "CaMn5I12", "space_group": "C2/m", "property": "relaxed structure and formation energy", "method": {"name": "r²SCAN+U+rVV10 (U = 1.7 eV on Mn)", "program": "our DFT code", "known_error": "On oxides and halides with a U in our tests, it missed measured formation enthalpies by 0.03 eV per atom and volumes by 2% on average. Its competing phases and elements may have used any of our builds. Put on one zero, their energies agreed within 0.13 meV per atom in nine of ten, but about one magnetic run in fifty ended in another state."}, "notes": ["A learned potential took the relaxation's first steps, and DFT finished it. No distortion of lower symmetry was looked for, except any that an order of spins or orbitals brings, so the crystal may be unstable against one.", "The values with spin–orbit coupling rest on a further run, with no atom moved and the spins started along c. All the others leave it out. In our tests on six compounds, our DFT code and VASP differed by 0.01 eV per atom on average in the coupling's effect on the formation energy.", "The hull is built from a list of measured and predicted phases of these elements, in the same method. Most of those were relaxed by a learned potential and then loosely by DFT, which in a few left the potential's cell as it was.", "The energies of the metals with a U, and of O₂, F₂ and Cl₂, each have a shift that is fitted to measured formation enthalpies.", "A label such as Mn1 counts that element's sites, in the structure's order.", "The formation energy is relative to fcc Ca, Mn's fitted energy and solid I₂.", "Our list of phases has no other structure of this formula, so none was compared.", "In our tests on five chlorides and bromides, the gap in r²SCAN with a U was up to 1.5 eV too narrow.", "With spin–orbit coupling a gap in r²SCAN+U+rVV10 is usually too narrow, so it needn't be nearer the real one than the gap without.", "r²SCAN+U+rVV10 can choose the wrong magnetic order, or give one to a crystal that really has none."], "caution": "Some of these results are doubtful; see the notes after them.", "structure": {"cell": {"a": 7.268, "b": 12.59, "c": 13.977, "beta": 99.97}, "sites": [["Ca", "2a", 0, 0, 0], ["Mn", "2d", 0, 0.5, 0.5], ["Mn", "4g", 0, 0.3333, 0], ["Mn", "4h", 0, 0.1664, 0.5], ["I", "4i", 0.1263, 0, 0.3795], ["I", "4i", 0.3101, 0, 0.8747], ["I", "8j", 0.127, 0.3334, 0.3806], ["I", "8j", 0.2176, 0.1759, 0.1253]], "relaxed_in": "r²SCAN+U+rVV10 (U = 1.7 eV on Mn)", "before_relaxation": {"source": "a calculated one from the Alexandria database", "space_group": "C2/m", "cell": {"a": 7.303, "b": 12.655, "c": 15.476, "beta": 90.14}, "sites": [["Ca", "2a", 0, 0, 0], ["Mn", "2d", 0, 0.5, 0.5], ["Mn", "4g", 0, 0.3333, 0], ["Mn", "4h", 0, 0.1669, 0.5], ["I", "4i", 0.166, 0, 0.3947], ["I", "4i", 0.3548, 0, 0.8889], ["I", "8j", 0.1661, 0.3333, 0.3946], ["I", "8j", 0.1782, 0.1776, 0.111]]}}, "values": {"formation_energy_eV_per_atom": -1.008, "energy_above_hull_meV_per_atom": 7, "band_gap_eV": 2.93, "density_g_per_cm3": 4.85, "volume_Å3_per_atom": 34.99, "magnetic_order": "ferrimagnetic", "kind_of_order_is_decided_in_this_method": false, "net_moment_μB_per_formula_unit": 5.0, "formation_energy_with_spin_orbit_eV_per_atom": -0.99, "band_gap_with_spin_orbit_eV": 2.63, "dimensions_of_bonding": 2, "is_polar": false, "nearest_neighbours_Å": {"Mn–I": 2.92, "Ca–I": 3.08}, "neighbours": {"Ca": "6 I at 3.08 Å [CaI₆ octahedron]", "Mn1, Mn2 and Mn3": "6 I at 2.92 to 2.94 Å [MnI₆ octahedron, angles 88 to 95°]", "I1 and I3": "3 Mn at 2.93 to 2.94 Å", "I2 and I4": "2 Mn at 2.92 Å and 1 Ca at 3.08 Å"}, "lowest_mixture_of_other_formulas": [{"formula": "MnI2", "space_group": "P-3m1", "share_of_atoms": 0.833, "formation_energy_eV_per_atom": -0.848, "structure_is_from": "the Materials Project"}, {"formula": "CaI2", "space_group": "P-3m1", "share_of_atoms": 0.167, "formation_energy_eV_per_atom": -1.849, "structure_is_from": "the Materials Project"}], "energy_above_that_mixture_meV_per_atom": 7}, "notes_on_the_results": {"notes": ["Through its 6 I, Ca shares edges with 6 Mn. Through their 6 I, Mn1 and Mn3 each share edges with 6 Mn. Through its 6 I, Mn2 shares edges with 3 Ca and 3 Mn.", "The strongest bonds, judged by their lengths, form layers, and the shortest contact between those is I–I at 4.23 Å.", "The magnetic order is undecided, since the lowest states are too close to rank with confidence.", "Occupations of the d shells' natural orbitals, out of 1 for each spin, with U = 1.7 eV on Mn: Mn1, majority 1.00 × 5 and minority 0.11 × 2, 0.02 × 3; Mn2, majority 1.00 × 5 and minority 0.11 × 2, 0.02 × 3; Mn3, majority 1.00 × 5 and minority 0.11 × 2, 0.02 × 3.", "Whether the band gap is direct is left open, since the calculated cell is nearly 3 copies of a smaller one, whose bands it folds together.", "Its band edges weren't searched for again with spin–orbit coupling, so its gap with that may be too wide."]}, "run_times": {"relaxation_and_ground_state": ["The learned potential PET-OMat, first guess at the structure, which DFT may not use (18 atoms): 8 s on 4 vCPUs (Intel Xeon).", "Our DFT code, r²SCAN+U+rVV10 single point, 30 runs (spin-polarised): from 15 s (18 atoms, 12 k-points, light settings) to 83 s (18 atoms, 30 k-points, light settings) on 4 vCPUs, summing to 19 min.", "Our DFT code, r²SCAN+U+rVV10 single point, 8 runs (spin-polarised, light settings): from 13 s (36 atoms, 9 k-points) to 20 s (18 atoms, 30 k-points) on 16 vCPUs (AMD EPYC), summing to 2.2 min.", "Our DFT code, r²SCAN+U+rVV10 single point (36 atoms, 8 k-points, spin-polarised, light settings): 3 s on one H100 GPU.", "Our DFT code, r²SCAN+U+rVV10 relaxation, 5 runs (spin-polarised): from 10 s (18 atoms, 16 k-points, 2 steps) to 2.2 min (36 atoms, 40 k-points, 2 steps) on 16 vCPUs (AMD EPYC), summing to 3.8 min.", "Our DFT code, r²SCAN+U+rVV10 relaxation (18 atoms, 80 k-points, spin-polarised, 2 steps): 4 s on one H100 GPU.", "Our DFT code, r²SCAN+U+rVV10 single point with band energies, 2 runs (18 atoms, spin-polarised): 4 s (12 k-points, bands at 13 k-points) and 5 s (80 k-points, bands at 68 k-points) on one H100 GPU.", "Our DFT code, r²SCAN+U+rVV10 single point with band energies (18 atoms, 80 k-points, bands at 66 k-points, spin-polarised): 45 s on 16 vCPUs (AMD EPYC).", "Our DFT code, r²SCAN+U+rVV10+SOC single point with band energies (18 atoms, 12 k-points, bands at 13 k-points): 5.5 min on 16 vCPUs (AMD EPYC).", "Together these used 4.5 vCPU-hours and 16 s of an H100."]}}